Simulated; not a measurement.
{"formula": "CuSCN", "space_group": "Pbca", "property": "relaxed structure and ground state", "method": {"name": "SCAN", "program": "VASP 6.6.1", "in_general": "The crystal is relaxed with density functional theory in VASP, a plane-wave PAW code, using SCAN, a meta-GGA functional, with spin. DFT starts from a learned potential's guess (PET-MAD or PET-OMat) where that lies near the starting structure, and from the starting structure too where the guess goes far. A few collinear magnetic orders are tried wherever a moment survives, and the relaxation keeps the starting symmetry unless such an order lowers it. All this is at 0 K, for perfectly ordered crystals, without zero-point energy, spin–orbit coupling, a Hubbard U or long-range dispersion forces. VASP gives the energies, forces and stresses, and our own optimiser moves the atoms and the cell, with the stress corrected for the finite cutoff."}, "structure": {"cell": {"a": 6.553, "b": 10.934, "c": 7.127}, "sites": [["Cu", "8c", 0.141, 0.187, 0.1525], ["C", "8c", 0.1382, 0.5748, 0.7954], ["N", "8c", 0.1187, 0.023, 0.2336], ["S", "8c", 0.1703, 0.7146, 0.8809]], "relaxed_in": "SCAN", "starting_structure": "a calculated one from the Materials Project", "before_relaxation": {"space_group": "Pbca", "cell": {"a": 6.659, "b": 11.005, "c": 7.223}, "sites": [["Cu", "8c", 0.1363, 0.1841, 0.1561], ["C", "8c", 0.1397, 0.5782, 0.7954], ["N", "8c", 0.118, 0.0194, 0.2319], ["S", "8c", 0.1738, 0.7165, 0.8825]]}}, "values": {"volume_Å3_per_atom": 15.96, "density_g_per_cm3": 3.16, "formation_energy_eV_per_atom": 0.149, "band_gap_eV": 2.58, "least_direct_gap_eV": 2.69, "magnetic_order": "none"}, "notes_on_the_results": {"notes": ["Relaxed CuSCN: space group Pbca, 32 atoms in the primitive cell, 15.96 Å³ per atom, 3.16 g/cm³", "Neighbours: Cu has 1 N at 1.89 Å and 3 S (1 at 2.31 and 2 at 2.32 Å) [CuNS₃ tetrahedron, angles 104 to 115°]. C has 1 N at 1.16 Å and 1 S at 1.66 Å (N–C–S 179°). N has 1 C at 1.16 Å and 1 Cu at 1.89 Å (C–N–Cu 168°). S has 1 C at 1.66 Å and 3 Cu (1 at 2.31 and 2 at 2.32 Å). The shortest Cu–Cu distance is 3.56 Å.", "Formation energy: 0.149 eV per atom, from fcc Cu (space group Fm-3m), graphite (space group P6_3/mmc), N₂ molecules and orthorhombic S₈ (space group Fddd).", "Magnetism: no moments survive from a start with parallel spins.", "Band gap (SCAN): 2.58 eV, indirect, from Γ to a point near k = (0, 0.5, 0.41). The least direct gap is 2.69 eV, at Γ. Here k is in the reciprocal axes of the conventional cell."]}, "run_times": {"this_calculation": ["The learned potential PET-MAD, first guess at the structure, which DFT may not use (32 atoms): 11 s on 4 vCPUs (Intel Xeon).", "VASP, SCAN single point, 2 runs (32 atoms): 5.7 min (36 k-points) and 6.6 min (12 k-points, spin-polarised, light settings) on 16 vCPUs.", "The learned potential PET-OMat, finite-difference Hessian to precondition DFT's relaxation (32 atoms): 9 s on 4 vCPUs (Intel Xeon).", "VASP, SCAN relaxation (32 atoms, 12 k-points, 5 steps): 18 min on 16 vCPUs (Intel Xeon).", "VASP, SCAN single point with band energies (32 atoms, 24 k-points, bands at 67 k-points): 22 min on 16 vCPUs (Intel Xeon).", "Together these used 14 vCPU-hours."]}}